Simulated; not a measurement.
{"formula": "Hf3VFe4", "space_group": "P4/mmm", "property": "magnetic ground state among collinear orders", "method": {"name": "r²SCAN", "program": "dft", "known_error": "On metals of V to Ni other than oxides and halides in our tests, it told rightly whether a magnet has a net moment or is an antiferromagnet in 82 of 96, made strong magnets' net moments 14% too large on average, and gave moments to 13 of 22 that have no magnetic order. Its competing phases and elements may have used any of our builds. Put on one zero, their energies agreed within 0.13 meV per atom in nine of ten, but about one magnetic run in fifty ended in another state."}, "notes": ["The moments are spins alone, and a site's is that within a sphere whose radius is about 0.4 of its atom's shortest bond.", "A label such as Hf1 counts that element's sites, in the structure's order.", "The values with spin–orbit coupling rest on a further run, with no atom moved and the spins started along c. All the others leave it out.", "The polarisation is averaged over about 0.1 eV.", "Moments that are too large can reverse the polarisation's sign, as they do in iron.", "r²SCAN puts the magnetic metals Cr, Fe and Co too low in energy beside many of their compounds, so one that has been made can seem unstable, most of all where that element is among its competing phases.", "In our tests r²SCAN made most magnetic metals' net moments too large, a few by over half. A weak moment can be several times too large, and even a large one may not be real."], "caution": "Some of these results are doubtful; see the notes after them.", "values": {"magnetic_order": "ferrimagnetic", "kind_of_order_is_decided_in_this_method": true, "net_moment_μB_per_formula_unit": 2.23, "magnetisation_T": 0.22, "site_moments_μB": {"Hf1": -0.27, "Hf2": -0.34, "V": -1.69, "Fe1": 0.89, "Fe2": 2.37}, "spin_polarisation_at_fermi_level_percent": 25, "with_spin_orbit": {"sizes_of_spin_moments_μB": {"Hf": 0.33, "V": 1.68, "Fe": {"from": 1.02, "to": 2.4}}, "net_spin_moment_μB_per_formula_unit": 2.5}, "without_it_on_the_same_k_points": {"sizes_of_spin_moments_μB": {"Hf": 0.32, "V": 1.69, "Fe": {"from": 1.0, "to": 2.4}}, "net_spin_moment_μB_per_formula_unit": 2.48}, "list_of_orders": [{"order": "the ground state's order (spins opposed in all of the Fe2–V pairs at 2.59 Å, none of the Fe2–Fe2 pairs at 2.75 Å, none of the Fe1–Fe1 pairs at 3.10 Å, none at 3.20 Å and none of the Fe1–Fe2 pairs at 3.28 Å)", "energy_meV_per_magnetic_atom": 0}, {"order": "spins opposed in all of the Fe2–V pairs at 2.59 Å, none of the Fe2–Fe2 pairs at 2.75 Å, none of the Fe1–Fe1 pairs at 3.10 Å, all at 3.20 Å and none of the Fe1–Fe2 pairs at 3.28 Å", "energy_meV_per_magnetic_atom": 5.3}, {"order": "spins opposed in none of the Fe2–Fe2 pairs at 2.75 Å, half of the Fe1–Fe1 pairs at 3.10 Å, none at 3.20 Å and none of the Fe1–Fe2 pairs at 3.28 Å (no moment on V)", "energy_meV_per_magnetic_atom": 63}]}, "structure": {"cell": {"a": 3.096, "c": 12.54}, "sites": [["Hf", "1a", 0, 0, 0], ["Hf", "2g", 0, 0, 0.2521], ["V", "1b", 0, 0, 0.5], ["Fe", "2h", 0.5, 0.5, 0.1276], ["Fe", "2h", 0.5, 0.5, 0.39]], "relaxed_in": "r²SCAN", "starting_structure": "a guess, made by putting other elements into a known structure and scaling its cell"}, "ground_state": {"method": "r²SCAN", "program": "dft", "energy_above_hull_meV_per_atom": 121}, "notes_on_the_results": {"notes": ["By their coarse meshes of k-points, the list's energies can be several meV off.", "Spins are opposed in all of the Fe2–V pairs at 2.59 Å and in none of the Fe2–Fe2 pairs at 2.76 Å.", "This is the lowest state found from 36 collinear starts. The list's distances and energies, per V or Fe atom, are from rougher runs with fewer k-points, on the structure relaxed from parallel spins. Some spins of a parallel start turned over by themselves, so there is no relaxed parallel state to compare with. The list leaves out further states, from +73 up."]}}